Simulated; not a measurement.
{"formula": "CeO2", "space_group": "Fm-3m", "property": "relaxed structure and ground state", "method": {"name": "vdW-DF2", "program": "VASP 6.6.1", "in_general": "The crystal is relaxed with density functional theory in VASP, a plane-wave PAW code, using vdW-DF2, a nonlocal van der Waals functional, with spin. DFT starts from a learned potential's guess (PET-MAD or PET-OMat) where that lies near the starting structure, and from the starting structure too where the guess goes far. A few collinear magnetic orders are tried wherever a moment survives, and the relaxation keeps the starting symmetry unless such an order lowers it. All this is at 0 K, for perfectly ordered crystals, without zero-point energy, spin–orbit coupling or a Hubbard U. VASP gives the energies, forces and stresses, and our own optimiser moves the atoms and the cell, with the stress corrected for the finite cutoff."}, "values": {"volume_Å3_per_atom": 14.54, "density_g_per_cm3": 6.55, "formation_energy_eV_per_atom": -3.785, "band_gap_eV": 1.62, "least_direct_gap_eV": 1.69, "magnetic_order": "none"}, "structure": {"cell": {"a": 5.587}, "sites": [["Ce", "4a", 0, 0, 0], ["O", "8c", 0.25, 0.25, 0.25]], "relaxed_in": "vdW-DF2", "starting_structure": "a measured one from the Crystallography Open Database", "before_relaxation": {"space_group": "Fm-3m", "cell": {"a": 5.41}, "sites": [["Ce", "4a", 0, 0, 0], ["O", "8c", 0.25, 0.25, 0.25]]}}, "measured": ["Measured at 295 K: a = 5.410 Å (Artini et al., Inorganic Chemistry, 2015; COD 4343161). The relaxed volume is 10.1% larger."], "notes_on_the_results": {"notes": ["Relaxed CeO₂: space group Fm-3m, 3 atoms in the primitive cell, 14.54 Å³ per atom, 6.55 g/cm³", "Neighbours: Ce has 8 O at 2.42 Å [CeO₈ cube]. O has 4 Ce at 2.42 Å. The shortest Ce–Ce distance is 3.95 Å.", "Formation energy: −3.785 eV per atom, from fcc Ce (space group Fm-3m) and O₂ molecules.", "Magnetism: no moments survive from a start with parallel spins.", "Band gap (vdW-DF2): 1.62 eV, indirect, from a point near k = (0.54, 0.54, 0) to L. The least direct gap is 1.69 eV, at a point near k = (0.57, 0.57, 0). Here k is in the reciprocal axes of the conventional cell."]}, "run_times": {"this_calculation": ["VASP, vdW-DF2 single point, 2 runs (3 atoms): 11 s (5×5×5 k-mesh, spin-polarised, light settings) and 18 s (432 k-points) on 16 vCPUs.", "The learned potential PET-OMat, finite-difference Hessian to precondition DFT's relaxation (3 atoms): 7 s on 4 vCPUs (AMD EPYC).", "VASP, vdW-DF2 relaxation (3 atoms, 5×5×5 k-mesh, 3 steps): 36 s on 16 vCPUs (Intel Xeon).", "VASP, vdW-DF2 single point with band energies (3 atoms, 6×6×6 k-mesh, bands at 92 k-points): 22 s on 16 vCPUs (AMD EPYC).", "Together these used 24 vCPU-minutes."]}}